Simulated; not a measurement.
{"step": "BH2Cl* → BHCl* + H*", "face": "Ir(111)", "about": "Part of a network of reactions for the thermal atomic layer deposition of Ir on itself. The slab was cut from the crystal at rev-vdW-DF2's lattice (a = 3.859 Å), and is 11.1 Å thick, with its lowest 67% of atoms held. In rev-vdW-DF2's tests of this slab with Cl, CO and an adatom, a finer k-mesh than the energies' moved an energy of adsorption by up to 0.02 eV (1.0%), a wider cell (where the site was the same) by 0.05 eV (2.3%), and more held layers by 0.06 eV (2.9%), where the percentages are of those energies' mean size.", "method": "Plane-wave PAW DFT in our DFT code. rev-vdW-DF2 made the structures and vibrations, from starts that learned potentials proposed, and r²SCAN+rVV10, optB88-vdW and RPBE are single points on those structures. optB88-vdW is close kin to rev-vdW-DF2, so their agreement shows little, and RPBE has no dispersion, so it binds large fragments too weakly. A star marks what is adsorbed. Each fragment is alone in its cell on a clean face, where a film that grows is crowded and rough. Energies are electronic, with no zero-point energy unless they say so. The slab is Ir96, with its lowest 64 atoms held, in a cell of 1.03 nm² by 27.5 Å, with a dipole correction. Its k-mesh is 2×2 shifted for structures and 3×3 shifted for energies, which are extrapolated from a Gaussian smearing of 0.2 eV. Each energy had a search for lower electronic states. rev-vdW-DF2's also tested for a magnet, and the other methods have spin only where it found one. Wavenumbers are with the slab held still, so by the reduced mass the stretch of a bond to one of its atoms is too low, by up to about half where that atom is much the lighter. Reactants and products are each at their lowest found, and apart, from runs that aren't among those timed here. Free molecules and solids were relaxed in rev-vdW-DF2 too, in cells and meshes of their own, and each method has one cutoff for them and the slab. Atoms count as bonded within 1.22 times the sum of their covalent radii plus 0.1 Å, and hollows of different stacking aren't told apart.", "search": "The learned potential PET-MAD began 18 scans and 40 guesses with the bonds half made, and refined the lowest. A second search began from a low pose of BH2Cl* that DFT had relaxed. DFT tried 1 of the lowest paths, and a lower one may exist. Moves between sites and conformers are taken to be faster than the step. One calculator jumped between all these structures, which is the likely cause of any warning on its trajectory's energy.", "known_errors": ["Against 15 barriers of small molecules on Ru, Rh, Ir and NiAl, derived from measurements (three are those of functionals that match molecular beams, one of them RPBE), the mean absolute error was 0.41 eV (46% of the mean size) in rev-vdW-DF2, 0.50 (55%) in r²SCAN+rVV10, 0.35 (39%) in optB88-vdW and 0.16 (18%) in RPBE. On average rev-vdW-DF2 put the 7 from the gas 0.56 eV (77%) too low, the 5 splittings on the surface 0.29 eV (31%) too low and the 3 recombinations 0.28 eV (22%) too high. In rev-vdW-DF2, 29 differences between them of over 0.2 eV (0.87 on average) were 58% off, and 86% had the right sign. So rev-vdW-DF2 missed our pass mark (0.2 eV and 25%, with differences under 50% off and 85% right in sign). RPBE met it. Trends between faces are barely tested. No measured case had a halogen, a precursor or a large ligand, or was on Mo or a silicide.", "A random 162 steps were searched again on PET-MAD alone, about three times as hard and from another seed. In rev-vdW-DF2 its top was over 0.1 eV lower (about 14% of a typical barrier) in 24, and that much higher in 11. Only 10 of the lower ones were converged saddles that lead to the products, and those were at most 0.5 eV lower.", "As a test of the program alone, VASP made r²SCAN+rVV10 single points on the same structures for 1099 steps of smaller fragments without spin. Its barriers differed from our DFT code's by a mean 0.004 eV (0.6% of their mean size), and by at most 0.03."], "outcome": "On the lowest proposed path DFT couldn't converge this step's saddle, so the barrier is only an estimate, which may be too high or too low. The top is no stationary point: DFT relaxed it with its reacting coordinates held where PET-MAD's path was highest, and with springs on any other bond within the adsorbate that was about to part. Its distances from the slab were held too, as a first relaxation slid away from that point or was otherwise unsound. ", "reaction_energy_eV": {"rev-vdW-DF2": -0.02, "r²SCAN+rVV10": 0.0, "optB88-vdW": -0.05, "RPBE": -0.01, "range": "0.05 eV, of values near zero (0.05 eV without RPBE)", "signs": "too near zero to tell"}, "in_rev-vdW-DF2": {"apart": {"BH2Cl*": "B to 2 Ir; H to 1 Ir; Cl to 1 Ir", "BHCl*": "B to 2 Ir; Cl to 1 Ir", "H*": "H to 1 Ir"}, "at_the_top": {"bonds_to_the_slab_Å": {"B1–Ir(s)": [2.18, 2.2], "H3–Ir(s)": [1.74], "Cl4–Ir(s)": [2.42]}, "own_bonds_Å": {"B1–H2": 1.21, "B1–H3": 1.22, "B1–Cl4": 1.97}, "bader_charge_e": -0.11, "bader_charges_e": {"B1": 1.29, "H2": -0.49, "H3": -0.44, "Cl4": -0.47}, "work_function_eV": {"clean": 5.75, "with_it": 5.56}, "d_band_centre_of_the_bonded_atoms_when_clean_eV": -2.13, "largest_move_of_a_slab_atom_Å": 0.09, "wavenumbers_cm-1": "212i 118 152 232 341 429 454 596 881 1436 2252 2476", "structure_Å": "B1 0.00 0.00 1.78; H2 0.81 -0.01 2.68; H3 -0.34 1.18 1.81; Cl4 -1.60 -0.93 2.44; Ir(s) 0.86 -1.06 0.08; Ir(s) -0.52 1.31 0.09; Ir(s) -1.93 -1.09 0.05"}}, "notes": ["No barrier was sought between the gas and its adsorbed state."], "run_times": ["a search for a fragment's poses with the learned potential PET-MAD (100 atoms): 533 s on 16 vCPUs (Intel Xeon).", "a search for a step's saddles with the learned potential PET-MAD, 2 runs (100 atoms): 1,184 to 1,206 s each on 16 vCPUs (AMD EPYC, Intel Xeon).", "rev-vdW-DF2 search for a saddle and its ends in our DFT code, with the learned potential PET-MAD choosing the steps, 2 runs (100 atoms): 3,864 to 5,031 s each on 16 vCPUs (Intel Xeon).", "rev-vdW-DF2 relaxation of a slab in our DFT code (96 atoms): 58 s on 16 vCPUs (AMD EPYC).", "rev-vdW-DF2 single point on a slab in our DFT code, with a search for lower electronic states, 3 runs (96 to 100 atoms): 30 to 503 s each on 16 vCPUs (AMD EPYC).", "r²SCAN+rVV10 single point on a slab in our DFT code, with a search for lower electronic states, 2 runs (96 to 100 atoms): 206 to 356 s each on 16 vCPUs (AMD EPYC, Intel Xeon).", "optB88-vdW single point on a slab in our DFT code, with a search for lower electronic states, 2 runs (96 to 100 atoms): 52 to 92 s each on 16 vCPUs (AMD EPYC, Intel Xeon).", "RPBE single point on a slab in our DFT code, with a search for lower electronic states, 2 runs (96 to 100 atoms): 39 to 54 s each on 16 vCPUs (AMD EPYC).", "rev-vdW-DF2 relaxation of a held top in our DFT code, with the learned potential PET-MAD choosing the steps, 2 runs (100 atoms): 140 to 144 s each on 16 vCPUs (Intel Xeon).", "rev-vdW-DF2 force constants of an adsorbate by finite differences in our DFT code (100 atoms): 529 s on 16 vCPUs (AMD EPYC)."]}